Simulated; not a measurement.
{"formula": "SrHoCuS3", "space_group": "Cmcm", "property": "band gap", "method": {"name": "HSE06, without phonons or spin–orbit coupling", "program": "our DFT code", "known_error": "In our tests on 80 compounds of Cu or Ag, HSE06 missed the measured gap by 0.35 eV on average, and was usually too narrow."}, "notes": ["Real 4f levels can lie within the gap, and absorb light below it.", "Coordinates of k are in the reciprocal axes of the conventional cell.", "The remaining notes are on the crystal's structure and ground state.", "Ho is calculated as trivalent, with its 4f electrons held in the core, so their moment and levels are left out. Its PAW file is pslibrary's, regenerated with an added f projector that was set by agreement with VASP."], "structure": {"cell": {"a": 3.92, "b": 13.002, "c": 10.147}, "sites": [["Sr", "4c", 0, 0.2516, 0.25], ["Ho", "4a", 0, 0, 0], ["Cu", "4c", 0, 0.5276, 0.25], ["S", "4c", 0, 0.9247, 0.25], ["S", "8f", 0, 0.3643, 0.5686]], "relaxed_in": "r²SCAN", "starting_structure": "a calculated one, made by putting other elements into a structure from the Materials Project or the Crystallography Open Database and relaxing it with the learned potential PET-OMat"}, "values": {"band_gap_eV": 2.24, "gap_type": "indirect", "valence_top_at": "Γ", "conduction_bottom_at": "zone-boundary point k = (0, 1, 0)", "least_direct_gap_eV": 2.46, "least_direct_gap_at": "zone-boundary point k = (0, 1, 0)"}, "ground_state": {"method": "r²SCAN", "program": "our DFT code", "energy_above_hull_meV_per_atom": 0, "band_gap_eV": 1.54, "magnetic_order_without_4f_moments": "none"}, "run_times": {"this_property": ["Our DFT code, HSE06 single point (12 atoms, 48 k-points): 56 s on 16 vCPUs (Intel Xeon)."]}}